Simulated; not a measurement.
{"formula": "ZnCr2O4", "space_group": "Fd-3m", "property": "a first look at the phonon spectrum and its stability", "method": {"name": "harmonic phonons in a learned potential, starting from the crystal as relaxed in r²SCAN+U (U = 1 eV on Cr)", "program": "the learned potential PET-OMat", "settings": {"potential": "PET-OMat"}, "run_in": "PET-OMat", "by_quantity": ["standard entropy: PET-OMat, harmonic, on a structure that the potential relaxed and DFT didn't, at 298 K", "heat capacity: PET-OMat, harmonic, at constant volume, on a structure that the potential relaxed and DFT didn't, at 298 K", "highest phonon at Γ without LO–TO splitting: PET-OMat, harmonic, on a structure that the potential relaxed and DFT didn't"], "in_general": "The potential, and not DFT, relaxes the crystal. Force constants come from moving each atom in a supercell. A potential has no electric fields or spins, so the LO–TO splitting is missing. In PET-MAD, 14 of 217 non-magnetic crystals known at room temperature have imaginary modes, and nine in ten of the stable ones' entropies lie within 8% of measured ones (CRC Handbook; Robie and Hemingway, 1995). The potential gives the forces, and no DFT is run. Our own scripts relax the crystal, and find the force constants and frequencies at the calculated wavevectors. phonopy interpolates, and the scripts sum over its modes."}, "notes": ["Dispersion: every mode's frequency in cm⁻¹ along three lines from Γ, in the reciprocal axes of the conventional cell, up to the wave that doubles the primitive cell. A point with * is interpolated."], "structure": {"origin_choice": 2, "cell": {"a": 8.33}, "sites": [["Zn", "8a", 0.125, 0.125, 0.125], ["Cr", "16d", 0.5, 0.5, 0.5], ["O", "32e", 0.2611, 0.2611, 0.2611]], "relaxed_in": "r²SCAN+U (U = 1 eV on Cr)", "starting_structure": "a measured one from the Crystallography Open Database"}, "values": {"has_no_imaginary_phonon_by_a_learned_potential": true, "lowest_optical_phonon_at_Γ_(negative_if_imaginary)_by_a_learned_potential_in_cm⁻¹": 176, "highest_phonon_at_Γ_without_the_LO_shift_by_a_learned_potential_in_cm⁻¹": 647, "lowest_phonon_among_the_waves_that_double_the_cell_(negative_if_imaginary)_by_a_learned_potential_in_cm⁻¹": 112, "most_imaginary_phonon_(negative_or_0_if_there_is_none)_by_a_learned_potential_in_cm⁻¹": 0, "top_of_the_phonon_spectrum_by_a_learned_potential_in_cm⁻¹": 662, "mean_phonon_frequency_by_a_learned_potential_in_cm⁻¹": 389, "ratio_of_the_lowest_phonon_gap's_upper_edge_to_its_lower_(1_if_there_is_no_gap)_by_a_learned_potential": 1, "zero-point_energy_by_a_learned_potential_in_meV_per_atom": 72.4, "vibrational_entropy_at_298_K_by_a_learned_potential_in_J/(K·mol_of_atoms)": 15.7, "harmonic_heat_capacity_at_298_K_by_a_learned_potential_in_J/(K·mol_of_atoms)": 18.4}, "notes_on_the_results": {"notes": ["Harmonic phonons in the learned potential PET-OMat, which learned PBE, from moving each atom in a supercell at least 11 Å across. The potential itself relaxed the crystal, to 10.90 Å³ per atom, and every value here is for that structure, which DFT didn't relax. The potential has no electric fields, so a polar insulator's LO–TO splitting is missing, and the top of its spectrum may be too low. PET-OMat learned the oxides and fluorides of Cr with a Hubbard U. PET-OMat takes no spins as input, and learned mostly from parallel ones.", "Stability: no mode is imaginary at the wavevectors that were calculated, and the interpolation finds none between them, though it can miss a weak instability to a uniform strain.", "At Γ the optical modes are at 176 (×3), 185 (×3), 199 (×3), 315 (×2), 367 (×3), 409 (×3), 436 (×2), 451 (×3), 471 (×3), 478 (×3), 479, 490 (×2), 569 (×3), 571 (×3), 623 and 647 cm⁻¹. The whole spectrum's top is 662 cm⁻¹.", "On the zone's boundary, where a wave doubles the cell, the lowest mode at each point is 112 cm⁻¹ at L and 135 cm⁻¹ at X. The softest has 47% of its kinetic energy on Cr, 27% on Zn and 26% on O, and moves the atoms mostly across the wavevector.", "The spectrum has no gap wider than 6 cm⁻¹.", "The mean frequency is 389 cm⁻¹. By element it is 181 for Zn, 323 for Cr and 474 for O. At 298 K the root-mean-square displacement along one axis is 0.070 Å for Zn, 0.056 Å for Cr and 0.066 Å for O.", "The zero-point energy is 72.4 meV per atom, and the vibrational free energy, with it, is 53 meV per atom at 298 K, −21 at 600 K and −174 at 1000 K. At 298 K the entropy is 15.7 and the heat capacity at constant volume 18.4 J/(K·mol of atoms), which is 74% of 3R. These leave out anharmonicity, thermal expansion and any part of the electrons or spins.", "Along (ζ, 0, 0), ζ = 0: 0 (×3), 176 (×3), 185 (×3), 199 (×3), 315 (×2), 367 (×3), 409 (×3), 436 (×2), 451 (×3), 471 (×3), 478 (×3), 479, 490 (×2), 569 (×3), 571 (×3), 623, 647; ζ = 1/2*: 84 (×2), 137, 159 (×2), 169, 190 (×2), 194, 218 (×2), 223, 298, 313, 332 (×2), 370, 420, 423 (×2), 426, 438, 443, 453 (×2), 454, 468, 478, 480 (×2), 492 (×2), 521, 527, 554 (×2), 577 (×2), 577, 596, 613, 648; ζ = 1: 135 (×2), 150 (×2), 169 (×2), 172 (×2), 263 (×2), 263 (×2), 267 (×2), 283 (×2), 383 (×2), 432 (×2), 437 (×2), 458 (×2), 459 (×2), 460 (×2), 478 (×2), 520 (×2), 544 (×2), 552 (×2), 560 (×2), 607 (×2), 617 (×2).", "Along (ζ, ζ, 0), ζ = 0: as above; ζ = 1/2*: 99, 119, 149, 155, 159, 173, 179, 208, 211, 213, 216, 261, 263, 305, 330, 339, 343, 412, 424, 429, 434, 443, 444, 450, 452, 463, 464, 469, 471, 486, 504, 525, 526, 541, 542, 548, 556, 568, 604, 605, 617, 651; ζ = 1: 135 (×2), 150 (×2), 169 (×2), 172 (×2), 263 (×2), 263 (×2), 267 (×2), 283 (×2), 383 (×2), 432 (×2), 437 (×2), 458 (×2), 459 (×2), 460 (×2), 478 (×2), 520 (×2), 544 (×2), 552 (×2), 560 (×2), 607 (×2), 617 (×2).", "Along (ζ, ζ, ζ), ζ = 0: as above; ζ = 1/4*: 64 (×2), 130, 160 (×2), 167, 188 (×2), 193, 209, 221 (×2), 305 (×2), 344, 354 (×2), 416, 420 (×2), 440 (×2), 445, 446, 457 (×2), 467 (×2), 477 (×2), 498, 501 (×2), 520, 557 (×2), 569 (×2), 580, 599, 617, 655; ζ = 1/2: 112 (×2), 134 (×2), 160, 185 (×2), 186, 189, 247, 258 (×2), 272 (×2), 300, 351 (×2), 427, 428 (×2), 431, 437, 446 (×2), 459 (×2), 468 (×2), 476 (×2), 513 (×2), 524, 536, 552 (×2), 556 (×2), 601, 608, 624, 662."]}, "run_times": {"this_calculation": ["The learned potential PET-OMat, relaxation, and finite-displacement phonons in a supercell (112 atoms, 84 displacements): 47 s on 4 vCPUs (AMD EPYC).", "phonopy, phonon spectrum and thermal properties from given force constants (14 atoms): 2 s on 4 vCPUs (Intel Xeon).", "phonopy, phonon dispersion from given force constants (14 atoms): 1 s on 4 vCPUs (Intel Xeon).", "Together these used 3.3 vCPU-minutes."]}}